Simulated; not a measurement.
{"material": "amorphous P₀.₇Si₀.₃O₂.₃₅ on GaN", "family": "amorphous insulators on GaN and silicon carbide", "design": {"channel": "GaN", "host": "P", "guest": "Si", "share": 0.3, "nitrogen": 0}, "what": "one periodic stack of amorphous P₀.₇Si₀.₃O₂.₃₅ and GaN(0001), with two interfaces", "formula": "Ga120H18N120O89P24Si10", "method": "Quenched from the melt with the learned potential PET-MAD, and partly relaxed in r²SCAN with the channel's inner planes held. The barriers use this stack's line-up, HSE06 edges for the channel, and dielectric-dependent PBE0 edges for the vibrating glass. The channel is two mirrored halves, whose backs are capped with hydrogen and face each other across a gap.", "check_against_measurements": {"summary": "Barriers for holes were compared with 18 photoemission values from three groups, mostly of simple oxides on GaN. A change of insulator within one group's values was 0.63 eV off, against 1.03 eV for predicting no change, but among the metal oxides alone it was hardly better than predicting no change. Barriers for electrons failed the same check (1.6 eV off, no better than no change), and oxynitrides, the interface's own dipole and the other properties are unchecked.", "properties": {"barrier for holes": {"bar": "missed, with an error in a change of 0.63 eV, where 0.5 was allowed and predicting no change gives 1.03", "least_change_taken_as_resolved": "0.65 eV"}}, "failed": {"barrier for electrons": "an error in a change of 1.63 eV, against a bar of 0.50 and 1.60 for predicting no change"}}, "known_limit": "Against 12 measured cases on GaN and SiC, ten of this method's conduction edges were within about 0.8 eV, as often high as low. MgO's was about 3 eV too low, and that of an oxide of Al and Ti 1.5 eV too high. So a change in the barrier for electrons between insulators was no better than predicting none.", "caveats": ["By our own rule, a cell is partly crystallised if its cations' strongest Bragg peak is over half a perfect crystal's. Glassy ones have 0.15 to 0.4 of it, and some lie between.", "The hybrid's gaps of these glasses can miss those of real films by about 2 eV either way. Silica's is 9.9 eV against a measured 8.9 (Afanas'ev and Stesmans, 2000), and MgO's barriers on GaN are 2.3 eV for holes and 0.1 for electrons, against a measured 1.2 and 2.8 (Supardan and colleagues, 2019)."], "quench_ps": 13.8, "partly_crystallised": false, "strongest_bragg_peak_of_the_cations": 0.274, "barriers_ev": {"electrons": 4.597, "holes": 1.966}, "r2scan_gap_at_one_k_point_ev": 1.32, "largest_force_left_ev_angstrom": 0.204, "structure_from_learned_potential": {"lattice_angstrom": [[9.567, 5.524, 0.0], [-9.567, 5.524, 0.0], [0.0, 0.0, 49.681]], "sites_fractional": [["Ga", 0.9982, 0.5008, 0.5644], ["Ga", 0.1709, 0.8377, 0.5655], ["Ga", 0.9988, 0.0015, 0.5642], ["Ga", 0.1646, 0.3317, 0.5664], ["Ga", 0.3364, 0.6668, 0.5653], ["Ga", 0.3335, 0.1625, 0.5646], ["Ga", 0.4973, 0.4946, 0.5632], ["Ga", 0.6687, 0.8367, 0.5647], ["Ga", 0.4962, 0.0006, 0.5648], ["Ga", 0.667, 0.3326, 0.5628], ["Ga", 0.8317, 0.6647, 0.5644], ["Ga", 0.831, 0.1654, 0.5615], ["N", 0.1688, 0.6668, 0.5534], ["N", 0.3321, 0.9986, 0.5499], ["N", 0.1673, 0.1674, 0.5525], ["N", 0.3319, 0.4989, 0.5523], ["N", 0.5008, 0.8338, 0.5526], ["N", 0.4995, 0.3302, 0.551], ["N", 0.6643, 0.6661, 0.5529], ["N", 0.833, 0.9982, 0.5498], ["N", 0.6635, 0.1651, 0.5511], ["N", 0.8335, 0.501, 0.5502], ["N", 0.9992, 0.8326, 0.5531], ["N", 0.0, 0.3352, 0.5521], ["Ga", 0.1673, 0.6673, 0.5132], ["Ga", 0.3332, 1.0, 0.512], ["Ga", 0.1671, 0.167, 0.513], ["Ga", 0.3326, 0.4997, 0.5128], ["Ga", 0.5003, 0.8338, 0.5129], ["Ga", 0.4996, 0.3321, 0.5121], ["Ga", 0.6666, 0.667, 0.5127], ["Ga", 0.8333, 0.9992, 0.5116], ["Ga", 0.6654, 0.166, 0.5121], ["Ga", 0.8335, 0.5002, 0.5118], ["Ga", 0.0004, 0.8335, 0.5131], ["Ga", 0.0008, 0.3341, 0.5126], ["N", 0.0, 0.5, 0.4996], ["N", 0.1667, 0.8333, 0.4996], ["N", 0.0, 0.0, 0.4996], ["N", 0.1667, 0.3333, 0.4996], ["N", 0.3333, 0.6667, 0.4996], ["N", 0.3333, 0.1667, 0.4996], ["N", 0.5, 0.5, 0.4996], ["N", 0.6667, 0.8333, 0.4996], ["N", 0.5, 0.0, 0.4996], ["N", 0.6667, 0.3333, 0.4996], ["N", 0.8333, 0.6667, 0.4996], ["N", 0.8333, 0.1667, 0.4996], ["Ga", 0.0, 0.5, 0.4602], ["Ga", 0.1667, 0.8333, 0.4602], ["Ga", 0.0, 0.0, 0.4602], ["Ga", 0.1667, 0.3333, 0.4602], ["Ga", 0.3333, 0.6667, 0.4602], ["Ga", 0.3333, 0.1667, 0.4602], ["Ga", 0.5, 0.5, 0.4602], ["Ga", 0.6667, 0.8333, 0.4602], ["Ga", 0.5, 0.0, 0.4602], ["Ga", 0.6667, 0.3333, 0.4602], ["Ga", 0.8333, 0.6667, 0.4602], ["Ga", 0.8333, 0.1667, 0.4602], ["N", 0.1667, 0.6667, 0.4473], ["N", 0.3333, 1.0, 0.4473], ["N", 0.1667, 0.1667, 0.4473], ["N", 0.3333, 0.5, 0.4473], ["N", 0.5, 0.8333, 0.4473], ["N", 0.5, 0.3333, 0.4473], ["N", 0.6667, 0.6667, 0.4473], ["N", 0.8333, 1.0, 0.4473], ["N", 0.6667, 0.1667, 0.4473], ["N", 0.8333, 0.5, 0.4473], ["N", 0.0, 0.8333, 0.4473], ["N", 1.0, 0.3333, 0.4473], ["Ga", 0.1667, 0.6667, 0.4079], ["Ga", 0.3333, 1.0, 0.4079], ["Ga", 0.1667, 0.1667, 0.4079], ["Ga", 0.3333, 0.5, 0.4079], ["Ga", 0.5, 0.8333, 0.4079], ["Ga", 0.5, 0.3333, 0.4079], ["Ga", 0.6667, 0.6667, 0.4079], ["Ga", 0.8333, 1.0, 0.4079], ["Ga", 0.6667, 0.1667, 0.4079], ["Ga", 0.8333, 0.5, 0.4079], ["Ga", 0.0, 0.8333, 0.4079], ["Ga", 1.0, 0.3333, 0.4079], ["N", 0.0, 0.5, 0.395], ["N", 0.1667, 0.8333, 0.395], ["N", 0.0, 0.0, 0.395], ["N", 0.1667, 0.3333, 0.395], ["N", 0.3333, 0.6667, 0.395], ["N", 0.3333, 0.1667, 0.395], ["N", 0.5, 0.5, 0.395], ["N", 0.6667, 0.8333, 0.395], ["N", 0.5, 0.0, 0.395], ["N", 0.6667, 0.3333, 0.395], ["N", 0.8333, 0.6667, 0.395], ["N", 0.8333, 0.1667, 0.395], ["Ga", 0.0, 0.5, 0.3556], ["Ga", 0.1667, 0.8333, 0.3556], ["Ga", 0.0, 0.0, 0.3556], ["Ga", 0.1667, 0.3333, 0.3556], ["Ga", 0.3333, 0.6667, 0.3556], ["Ga", 0.3333, 0.1667, 0.3556], ["Ga", 0.5, 0.5, 0.3556], ["Ga", 0.6667, 0.8333, 0.3556], ["Ga", 0.5, 0.0, 0.3556], ["Ga", 0.6667, 0.3333, 0.3556], ["Ga", 0.8333, 0.6667, 0.3556], ["Ga", 0.8333, 0.1667, 0.3556], ["N", 0.1667, 0.6667, 0.3428], ["N", 0.3333, 1.0, 0.3428], ["N", 0.1667, 0.1667, 0.3428], ["N", 0.3333, 0.5, 0.3428], ["N", 0.5, 0.8333, 0.3428], ["N", 0.5, 0.3333, 0.3428], ["N", 0.6667, 0.6667, 0.3428], ["N", 0.8333, 1.0, 0.3428], ["N", 0.6667, 0.1667, 0.3428], ["N", 0.8333, 0.5, 0.3428], ["N", 0.0, 0.8333, 0.3428], ["N", 1.0, 0.3333, 0.3428], ["H", 0.3333, 1.0, 0.3222], ["H", 0.1667, 0.1667, 0.3222], ["H", 0.3333, 0.5, 0.3222], ["H", 0.5, 0.8333, 0.3222], ["H", 0.6667, 0.6667, 0.3222], ["H", 0.6667, 0.1667, 0.3222], ["H", 0.8333, 0.5, 0.3222], ["H", 0.0, 0.8333, 0.3222], ["H", 1.0, 0.3333, 0.3222], ["Ga", 0.0009, 0.4953, 1.0], ["Ga", 0.1672, 0.8296, 0.0019], ["Ga", 0.0011, 0.9964, 0.0025], ["Ga", 0.1668, 0.3281, 0.0016], ["Ga", 0.3335, 0.66, 0.9988], ["Ga", 0.3325, 0.1591, 0.0003], ["Ga", 0.506, 0.4924, 0.9982], ["Ga", 0.6675, 0.8287, 0.0026], ["Ga", 0.5061, 0.9982, 0.9996], ["Ga", 0.6708, 0.3318, 0.0018], ["Ga", 0.8327, 0.6692, 0.9987], ["Ga", 0.8324, 0.1611, 0.0001], ["N", 0.1683, 0.6624, 0.0125], ["N", 0.3381, 0.9961, 0.013], ["N", 0.1699, 0.1651, 0.0138], ["N", 0.3398, 0.4958, 0.0117], ["N", 0.4966, 0.8271, 0.0125], ["N", 0.4991, 0.3262, 0.0124], ["N", 0.663, 0.6575, 0.0135], ["N", 0.836, 0.9982, 0.014], ["N", 0.6689, 0.1655, 0.0136], ["N", 0.8382, 0.5031, 0.0121], ["N", 0.9993, 0.8283, 0.014], ["N", 0.9987, 0.3283, 0.0133], ["Ga", 0.1671, 0.666, 0.0521], ["Ga", 0.3347, 0.9999, 0.0523], ["Ga", 0.1674, 0.1668, 0.0528], ["Ga", 0.3354, 0.5002, 0.0517], ["Ga", 0.4987, 0.8324, 0.052], ["Ga", 0.4994, 0.3327, 0.0521], ["Ga", 0.6661, 0.6646, 0.0524], ["Ga", 0.834, 0.0005, 0.0528], ["Ga", 0.6669, 0.1662, 0.0525], ["Ga", 0.8349, 0.5016, 0.0519], ["Ga", 0.9992, 0.832, 0.0527], ["Ga", 0.9992, 0.3324, 0.0523], ["N", 0.0, 0.5, 0.0652], ["N", 0.1667, 0.8333, 0.0652], ["N", 0.0, 0.0, 0.0652], ["N", 0.1667, 0.3333, 0.0652], ["N", 0.3333, 0.6667, 0.0652], ["N", 0.3333, 0.1667, 0.0652], ["N", 0.5, 0.5, 0.0652], ["N", 0.6667, 0.8333, 0.0652], ["N", 0.5, 0.0, 0.0652], ["N", 0.6667, 0.3333, 0.0652], ["N", 0.8333, 0.6667, 0.0652], ["N", 0.8333, 0.1667, 0.0652], ["Ga", 0.0, 0.5, 0.1046], ["Ga", 0.1667, 0.8333, 0.1046], ["Ga", 0.0, 0.0, 0.1046], ["Ga", 0.1667, 0.3333, 0.1046], ["Ga", 0.3333, 0.6667, 0.1046], ["Ga", 0.3333, 0.1667, 0.1046], ["Ga", 0.5, 0.5, 0.1046], ["Ga", 0.6667, 0.8333, 0.1046], ["Ga", 0.5, 0.0, 0.1046], ["Ga", 0.6667, 0.3333, 0.1046], ["Ga", 0.8333, 0.6667, 0.1046], ["Ga", 0.8333, 0.1667, 0.1046], ["N", 0.1667, 0.6667, 0.1174], ["N", 0.3333, 1.0, 0.1174], ["N", 0.1667, 0.1667, 0.1174], ["N", 0.3333, 0.5, 0.1174], ["N", 0.5, 0.8333, 0.1174], ["N", 0.5, 0.3333, 0.1174], ["N", 0.6667, 0.6667, 0.1174], ["N", 0.8333, 1.0, 0.1174], ["N", 0.6667, 0.1667, 0.1174], ["N", 0.8333, 0.5, 0.1174], ["N", 0.0, 0.8333, 0.1174], ["N", 1.0, 0.3333, 0.1174], ["Ga", 0.1667, 0.6667, 0.1568], ["Ga", 0.3333, 1.0, 0.1568], ["Ga", 0.1667, 0.1667, 0.1568], ["Ga", 0.3333, 0.5, 0.1568], ["Ga", 0.5, 0.8333, 0.1568], ["Ga", 0.5, 0.3333, 0.1568], ["Ga", 0.6667, 0.6667, 0.1568], ["Ga", 0.8333, 1.0, 0.1568], ["Ga", 0.6667, 0.1667, 0.1568], ["Ga", 0.8333, 0.5, 0.1568], ["Ga", 0.0, 0.8333, 0.1568], ["Ga", 1.0, 0.3333, 0.1568], ["N", 0.0, 0.5, 0.1697], ["N", 0.1667, 0.8333, 0.1697], ["N", 0.0, 0.0, 0.1697], ["N", 0.1667, 0.3333, 0.1697], ["N", 0.3333, 0.6667, 0.1697], ["N", 0.3333, 0.1667, 0.1697], ["N", 0.5, 0.5, 0.1697], ["N", 0.6667, 0.8333, 0.1697], ["N", 0.5, 0.0, 0.1697], ["N", 0.6667, 0.3333, 0.1697], ["N", 0.8333, 0.6667, 0.1697], ["N", 0.8333, 0.1667, 0.1697], ["Ga", 0.0, 0.5, 0.2091], ["Ga", 0.1667, 0.8333, 0.2091], ["Ga", 0.0, 0.0, 0.2091], ["Ga", 0.1667, 0.3333, 0.2091], ["Ga", 0.3333, 0.6667, 0.2091], ["Ga", 0.3333, 0.1667, 0.2091], ["Ga", 0.5, 0.5, 0.2091], ["Ga", 0.6667, 0.8333, 0.2091], ["Ga", 0.5, 0.0, 0.2091], ["Ga", 0.6667, 0.3333, 0.2091], ["Ga", 0.8333, 0.6667, 0.2091], ["Ga", 0.8333, 0.1667, 0.2091], ["N", 0.1667, 0.6667, 0.222], ["N", 0.3333, 1.0, 0.222], ["N", 0.1667, 0.1667, 0.222], ["N", 0.3333, 0.5, 0.222], ["N", 0.5, 0.8333, 0.222], ["N", 0.5, 0.3333, 0.222], ["N", 0.6667, 0.6667, 0.222], ["N", 0.8333, 1.0, 0.222], ["N", 0.6667, 0.1667, 0.222], ["N", 0.8333, 0.5, 0.222], ["N", 0.0, 0.8333, 0.222], ["N", 1.0, 0.3333, 0.222], ["H", 0.3333, 1.0, 0.2425], ["H", 0.1667, 0.1667, 0.2425], ["H", 0.3333, 0.5, 0.2425], ["H", 0.5, 0.8333, 0.2425], ["H", 0.6667, 0.6667, 0.2425], ["H", 0.6667, 0.1667, 0.2425], ["H", 0.8333, 0.5, 0.2425], ["H", 0.0, 0.8333, 0.2425], ["H", 1.0, 0.3333, 0.2425], ["O", 0.8403, 0.0409, 0.6401], ["O", 0.3112, 0.338, 0.6394], ["O", 0.3952, 0.6271, 0.8406], ["O", 0.651, 0.2519, 0.6605], ["O", 0.1599, 0.3451, 0.9645], ["O", 0.334, 0.384, 0.8461], ["P", 0.8301, 0.0103, 0.6097], ["O", 0.006, 0.9607, 0.8809], ["O", 0.103, 0.1646, 0.8456], ["O", 0.0425, 0.0021, 0.9664], ["P", 0.3374, 0.515, 0.8602], ["O", 0.8101, 0.141, 0.9635], ["P", 0.2639, 0.2198, 0.8486], ["O", 0.3926, 0.8424, 0.8085], ["O", 0.0381, 0.2093, 0.8937], ["P", 0.8272, 0.4961, 0.6099], ["P", 0.6818, 0.4086, 0.6609], ["O", 0.1654, 0.3439, 0.6022], ["P", 0.1646, 0.9882, 0.9552], ["Si", 0.8047, 0.5875, 0.896], ["Si", 0.5859, 0.6638, 0.8942], ["O", 0.6688, 0.823, 0.6671], ["O", 0.6622, 0.2663, 0.8848], ["O", 0.8047, 0.5109, 0.7828], ["O", 0.8318, 0.3015, 0.8464], ["O", 0.4907, 0.5893, 0.637], ["O", 0.5912, 0.4312, 0.7646], ["O", 0.5585, 0.3987, 0.6427], ["O", 0.7885, 0.4214, 0.7334], ["P", 0.4539, 0.4332, 0.6287], ["O", 0.0295, 0.4814, 0.963], ["O", 0.6811, 0.8386, 0.967], ["O", 0.4664, 0.9984, 0.6008], ["O", 0.4487, 0.046, 0.9032], ["O", 0.4813, 0.4423, 0.5991], ["O", 0.4444, 0.0547, 0.8366], ["Si", 0.9909, 0.8823, 0.9088], ["O", 0.347, 0.5783, 0.7243], ["P", 0.6209, 0.4058, 0.9448], ["P", 0.5679, 0.1794, 0.9097], ["O", 0.5231, 0.2822, 0.925], ["O", 0.6152, 0.1431, 0.7087], ["O", 0.5313, 0.454, 0.9595], ["P", 0.6498, 0.4485, 0.795], ["O", 0.8151, 0.4874, 0.6417], ["O", 0.306, 0.1738, 0.8725], ["O", 0.5367, 0.8096, 0.7461], ["O", 0.9527, 0.7229, 0.9028], ["O", 0.4104, 0.0513, 0.7836], ["P", 0.4803, 0.7035, 0.7215], ["P", 0.6815, 0.8819, 0.7618], ["O", 0.8365, 0.0331, 0.8592], ["P", 0.5558, 0.8522, 0.6701], ["O", 0.8654, 0.8771, 0.9257], ["Si", 0.9286, 0.196, 0.6548], ["O", 0.7069, 0.3565, 0.5997], ["O", 0.5441, 0.008, 0.9634], ["P", 0.6777, 0.0598, 0.9456], ["O", 0.7799, 0.6479, 0.744], ["P", 0.4295, 0.9041, 0.8389], ["O", 0.6955, 0.4759, 0.6864], ["O", 0.7281, 0.0192, 0.7725], ["P", 0.3049, 0.8828, 0.7878], ["O", 0.6914, 0.6157, 0.8817], ["O", 0.7116, 0.7965, 0.8317], ["P", 0.8161, 0.3518, 0.8722], ["Si", 0.6882, 0.8961, 0.8531], ["Si", 0.9914, 0.0898, 0.8704], ["O", 0.3392, 0.0051, 0.6429], ["P", 0.7422, 0.7448, 0.8053], ["O", 0.1421, 0.9714, 0.9244], ["O", 0.4241, 0.5416, 0.887], ["O", 0.7874, 0.8729, 0.7411], ["O", 0.2397, 0.5236, 0.6434], ["O", 0.584, 0.0045, 0.6653], ["O", 0.2922, 0.6094, 0.9618], ["O", 0.3741, 0.6702, 0.6028], ["O", 0.6213, 0.8059, 0.8796], ["O", 0.8092, 0.6202, 0.6014], ["O", 0.7031, 0.8673, 0.6022], ["P", 0.6672, 0.1498, 0.6819], ["O", 0.9251, 0.3648, 0.8944], ["O", 0.3392, 0.1353, 0.6006], ["O", 0.1621, 0.8549, 0.9651], ["O", 0.8666, 0.7887, 0.7003], ["O", 0.1525, 0.4564, 0.9224], ["O", 0.0869, 0.2284, 0.6601], ["O", 0.3024, 0.1849, 0.8203], ["O", 0.2141, 0.9155, 0.8086], ["O", 0.9703, 0.5209, 0.6012], ["O", 0.5878, 0.9467, 0.8403], ["O", 0.5841, 0.3242, 0.8118], ["O", 0.6844, 0.1918, 0.9292], ["O", 0.3352, 0.8171, 0.8599], ["P", 0.3361, 0.0024, 0.6135], ["O", 0.4831, 0.8074, 0.6986], ["Si", 0.3556, 0.0772, 0.813], ["O", 0.3027, 0.1193, 0.963], ["O", 0.8872, 0.8004, 0.798], ["O", 0.7374, 0.5032, 0.9244], ["O", 0.6925, 0.3595, 0.965], ["O", 0.8383, 0.5027, 0.8733], ["P", 0.3776, 0.6367, 0.632], ["P", 0.7492, 0.496, 0.7517], ["P", 0.7689, 0.7473, 0.7221], ["O", 0.6052, 0.6727, 0.7155], ["O", 0.6776, 0.9675, 0.9246], ["O", 0.8069, 0.692, 0.9632], ["O", 0.6096, 0.6731, 0.9261], ["O", 0.8238, 0.189, 0.679], ["O", 0.4282, 0.7702, 0.6494], ["P", 0.1586, 0.4745, 0.9535], ["O", 0.646, 0.7608, 0.7832], ["O", 0.2493, 0.7905, 0.765], ["O", 0.2017, 0.8704, 0.6014], ["O", 0.9657, 0.0148, 0.6006], ["Si", 0.7412, 0.7731, 0.9461], ["Si", 0.1503, 0.3484, 0.6346], ["Si", 0.0749, 0.3694, 0.8951], ["O", 0.6502, 0.577, 0.8092], ["O", 0.1836, 0.4584, 0.8708], ["O", 0.9835, 0.3304, 0.6355], ["O", 0.8114, 0.1279, 0.5975]]}, "structure_after_r2scan": {"lattice_angstrom": [[9.567, 5.524, 0.0], [-9.567, 5.524, 0.0], [0.0, 0.0, 49.681]], "sites_fractional": [["Ga", 0.999, 0.5014, 0.5643], ["Ga", 0.1716, 0.8381, 0.5656], ["Ga", 0.9995, 0.0019, 0.5641], ["Ga", 0.1654, 0.3323, 0.5664], ["Ga", 0.337, 0.6675, 0.5656], ["Ga", 0.3339, 0.1628, 0.5647], ["Ga", 0.4978, 0.4951, 0.5636], ["Ga", 0.6693, 0.8365, 0.5647], ["Ga", 0.4969, 0.0011, 0.5649], ["Ga", 0.6678, 0.3333, 0.5632], ["Ga", 0.8323, 0.665, 0.5643], ["Ga", 0.8312, 0.1653, 0.5618], ["N", 0.1697, 0.6675, 0.5534], ["N", 0.3329, 0.9991, 0.5499], ["N", 0.1679, 0.1679, 0.5525], ["N", 0.3331, 0.5, 0.5525], ["N", 0.5015, 0.8342, 0.5527], ["N", 0.5002, 0.331, 0.5514], ["N", 0.6649, 0.6662, 0.5529], ["N", 0.8333, 0.9984, 0.5497], ["N", 0.6642, 0.166, 0.5512], ["N", 0.8342, 0.5013, 0.5502], ["N", 0.0, 0.8331, 0.5531], ["N", 0.0004, 0.3352, 0.5523], ["Ga", 0.1675, 0.6674, 0.5132], ["Ga", 0.3334, 0.0, 0.512], ["Ga", 0.1672, 0.1671, 0.513], ["Ga", 0.3328, 0.4999, 0.5129], ["Ga", 0.5003, 0.8339, 0.513], ["Ga", 0.4997, 0.3322, 0.5123], ["Ga", 0.6666, 0.6669, 0.5128], ["Ga", 0.8333, 0.9993, 0.5116], ["Ga", 0.6654, 0.1662, 0.5122], ["Ga", 0.8335, 0.5002, 0.5118], ["Ga", 0.0005, 0.8335, 0.5131], ["Ga", 0.0008, 0.3341, 0.5127], ["N", 0.0, 0.5, 0.4996], ["N", 0.1667, 0.8333, 0.4996], ["N", 0.0, 0.0, 0.4996], ["N", 0.1667, 0.3333, 0.4996], ["N", 0.3333, 0.6667, 0.4996], ["N", 0.3333, 0.1667, 0.4996], ["N", 0.5, 0.5, 0.4996], ["N", 0.6667, 0.8333, 0.4996], ["N", 0.5, 0.0, 0.4996], ["N", 0.6667, 0.3333, 0.4996], ["N", 0.8333, 0.6667, 0.4996], ["N", 0.8333, 0.1667, 0.4996], ["Ga", 0.0, 0.5, 0.4602], ["Ga", 0.1667, 0.8333, 0.4602], ["Ga", 0.0, 0.0, 0.4602], ["Ga", 0.1667, 0.3333, 0.4602], ["Ga", 0.3333, 0.6667, 0.4602], ["Ga", 0.3333, 0.1667, 0.4602], ["Ga", 0.5, 0.5, 0.4602], ["Ga", 0.6667, 0.8333, 0.4602], ["Ga", 0.5, 0.0, 0.4602], ["Ga", 0.6667, 0.3333, 0.4602], ["Ga", 0.8333, 0.6667, 0.4602], ["Ga", 0.8333, 0.1667, 0.4602], ["N", 0.1667, 0.6667, 0.4473], ["N", 0.3333, 1.0, 0.4473], ["N", 0.1667, 0.1667, 0.4473], ["N", 0.3333, 0.5, 0.4473], ["N", 0.5, 0.8333, 0.4473], ["N", 0.5, 0.3333, 0.4473], ["N", 0.6667, 0.6667, 0.4473], ["N", 0.8333, 1.0, 0.4473], ["N", 0.6667, 0.1667, 0.4473], ["N", 0.8333, 0.5, 0.4473], ["N", 0.0, 0.8333, 0.4473], ["N", 1.0, 0.3333, 0.4473], ["Ga", 0.1667, 0.6667, 0.4079], ["Ga", 0.3333, 1.0, 0.4079], ["Ga", 0.1667, 0.1667, 0.4079], ["Ga", 0.3333, 0.5, 0.4079], ["Ga", 0.5, 0.8333, 0.4079], ["Ga", 0.5, 0.3333, 0.4079], ["Ga", 0.6667, 0.6667, 0.4079], ["Ga", 0.8333, 1.0, 0.4079], ["Ga", 0.6667, 0.1667, 0.4079], ["Ga", 0.8333, 0.5, 0.4079], ["Ga", 0.0, 0.8333, 0.4079], ["Ga", 1.0, 0.3333, 0.4079], ["N", 0.0, 0.5, 0.395], ["N", 0.1667, 0.8333, 0.395], ["N", 0.0, 0.0, 0.395], ["N", 0.1667, 0.3333, 0.395], ["N", 0.3333, 0.6667, 0.395], ["N", 0.3333, 0.1667, 0.395], ["N", 0.5, 0.5, 0.395], ["N", 0.6667, 0.8333, 0.395], ["N", 0.5, 0.0, 0.395], ["N", 0.6667, 0.3333, 0.395], ["N", 0.8333, 0.6667, 0.395], ["N", 0.8333, 0.1667, 0.395], ["Ga", 0.0, 0.5, 0.3556], ["Ga", 0.1667, 0.8333, 0.3556], ["Ga", 0.0, 0.0, 0.3556], ["Ga", 0.1667, 0.3333, 0.3556], ["Ga", 0.3333, 0.6667, 0.3556], ["Ga", 0.3333, 0.1667, 0.3556], ["Ga", 0.5, 0.5, 0.3556], ["Ga", 0.6667, 0.8333, 0.3556], ["Ga", 0.5, 0.0, 0.3556], ["Ga", 0.6667, 0.3333, 0.3556], ["Ga", 0.8333, 0.6667, 0.3556], ["Ga", 0.8333, 0.1667, 0.3556], ["N", 0.1667, 0.6667, 0.3428], ["N", 0.3333, 1.0, 0.3428], ["N", 0.1667, 0.1667, 0.3428], ["N", 0.3333, 0.5, 0.3428], ["N", 0.5, 0.8333, 0.3428], ["N", 0.5, 0.3333, 0.3428], ["N", 0.6667, 0.6667, 0.3428], ["N", 0.8333, 1.0, 0.3428], ["N", 0.6667, 0.1667, 0.3428], ["N", 0.8333, 0.5, 0.3428], ["N", 0.0, 0.8333, 0.3428], ["N", 1.0, 0.3333, 0.3428], ["H", 0.3333, 1.0, 0.3222], ["H", 0.1667, 0.1667, 0.3222], ["H", 0.3333, 0.5, 0.3222], ["H", 0.5, 0.8333, 0.3222], ["H", 0.6667, 0.6667, 0.3222], ["H", 0.6667, 0.1667, 0.3222], ["H", 0.8333, 0.5, 0.3222], ["H", 0.0, 0.8333, 0.3222], ["H", 1.0, 0.3333, 0.3222], ["Ga", 0.9992, 0.4992, 0.0006], ["Ga", 0.1653, 0.8324, 0.0014], ["Ga", 0.9999, 0.9998, 0.0024], ["Ga", 0.1654, 0.3321, 0.0012], ["Ga", 0.3325, 0.6641, 0.9993], ["Ga", 0.3305, 0.1616, 0.9998], ["Ga", 0.5032, 0.4964, 0.9981], ["Ga", 0.6661, 0.8319, 0.0025], ["Ga", 0.5042, 0.0015, 0.9997], ["Ga", 0.6699, 0.337, 0.0007], ["Ga", 0.8303, 0.6734, 0.9979], ["Ga", 0.8308, 0.1647, 0.0001], ["N", 0.1674, 0.6665, 0.0128], ["N", 0.3361, 0.9989, 0.0129], ["N", 0.169, 0.1689, 0.0135], ["N", 0.338, 0.4991, 0.012], ["N", 0.4959, 0.831, 0.0128], ["N", 0.4977, 0.3291, 0.0119], ["N", 0.6617, 0.661, 0.0134], ["N", 0.835, 0.0018, 0.0139], ["N", 0.6676, 0.1704, 0.0134], ["N", 0.8362, 0.507, 0.012], ["N", 0.9976, 0.8311, 0.0138], ["N", 0.9973, 0.3312, 0.0134], ["Ga", 0.1671, 0.6668, 0.0522], ["Ga", 0.3343, 0.0001, 0.0521], ["Ga", 0.1674, 0.1674, 0.0526], ["Ga", 0.3352, 0.5004, 0.0517], ["Ga", 0.4986, 0.8329, 0.0521], ["Ga", 0.4993, 0.3329, 0.0518], ["Ga", 0.666, 0.665, 0.0522], ["Ga", 0.834, 0.0009, 0.0527], ["Ga", 0.6668, 0.1672, 0.0523], ["Ga", 0.8343, 0.5021, 0.0517], ["Ga", 0.9988, 0.832, 0.0525], ["Ga", 0.9991, 0.3326, 0.0524], ["N", 0.0, 0.5, 0.0652], ["N", 0.1667, 0.8333, 0.0652], ["N", 0.0, 0.0, 0.0652], ["N", 0.1667, 0.3333, 0.0652], ["N", 0.3333, 0.6667, 0.0652], ["N", 0.3333, 0.1667, 0.0652], ["N", 0.5, 0.5, 0.0652], ["N", 0.6667, 0.8333, 0.0652], ["N", 0.5, 0.0, 0.0652], ["N", 0.6667, 0.3333, 0.0652], ["N", 0.8333, 0.6667, 0.0652], ["N", 0.8333, 0.1667, 0.0652], ["Ga", 0.0, 0.5, 0.1046], ["Ga", 0.1667, 0.8333, 0.1046], ["Ga", 0.0, 0.0, 0.1046], ["Ga", 0.1667, 0.3333, 0.1046], ["Ga", 0.3333, 0.6667, 0.1046], ["Ga", 0.3333, 0.1667, 0.1046], ["Ga", 0.5, 0.5, 0.1046], ["Ga", 0.6667, 0.8333, 0.1046], ["Ga", 0.5, 0.0, 0.1046], ["Ga", 0.6667, 0.3333, 0.1046], ["Ga", 0.8333, 0.6667, 0.1046], ["Ga", 0.8333, 0.1667, 0.1046], ["N", 0.1667, 0.6667, 0.1174], ["N", 0.3333, 1.0, 0.1174], ["N", 0.1667, 0.1667, 0.1174], ["N", 0.3333, 0.5, 0.1174], ["N", 0.5, 0.8333, 0.1174], ["N", 0.5, 0.3333, 0.1174], ["N", 0.6667, 0.6667, 0.1174], ["N", 0.8333, 1.0, 0.1174], ["N", 0.6667, 0.1667, 0.1174], ["N", 0.8333, 0.5, 0.1174], ["N", 0.0, 0.8333, 0.1174], ["N", 1.0, 0.3333, 0.1174], ["Ga", 0.1667, 0.6667, 0.1568], ["Ga", 0.3333, 1.0, 0.1568], ["Ga", 0.1667, 0.1667, 0.1568], ["Ga", 0.3333, 0.5, 0.1568], ["Ga", 0.5, 0.8333, 0.1568], ["Ga", 0.5, 0.3333, 0.1568], ["Ga", 0.6667, 0.6667, 0.1568], ["Ga", 0.8333, 1.0, 0.1568], ["Ga", 0.6667, 0.1667, 0.1568], ["Ga", 0.8333, 0.5, 0.1568], ["Ga", 0.0, 0.8333, 0.1568], ["Ga", 1.0, 0.3333, 0.1568], ["N", 0.0, 0.5, 0.1697], ["N", 0.1667, 0.8333, 0.1697], ["N", 0.0, 0.0, 0.1697], ["N", 0.1667, 0.3333, 0.1697], ["N", 0.3333, 0.6667, 0.1697], ["N", 0.3333, 0.1667, 0.1697], ["N", 0.5, 0.5, 0.1697], ["N", 0.6667, 0.8333, 0.1697], ["N", 0.5, 0.0, 0.1697], ["N", 0.6667, 0.3333, 0.1697], ["N", 0.8333, 0.6667, 0.1697], ["N", 0.8333, 0.1667, 0.1697], ["Ga", 0.0, 0.5, 0.2091], ["Ga", 0.1667, 0.8333, 0.2091], ["Ga", 0.0, 0.0, 0.2091], ["Ga", 0.1667, 0.3333, 0.2091], ["Ga", 0.3333, 0.6667, 0.2091], ["Ga", 0.3333, 0.1667, 0.2091], ["Ga", 0.5, 0.5, 0.2091], ["Ga", 0.6667, 0.8333, 0.2091], ["Ga", 0.5, 0.0, 0.2091], ["Ga", 0.6667, 0.3333, 0.2091], ["Ga", 0.8333, 0.6667, 0.2091], ["Ga", 0.8333, 0.1667, 0.2091], ["N", 0.1667, 0.6667, 0.222], ["N", 0.3333, 1.0, 0.222], ["N", 0.1667, 0.1667, 0.222], ["N", 0.3333, 0.5, 0.222], ["N", 0.5, 0.8333, 0.222], ["N", 0.5, 0.3333, 0.222], ["N", 0.6667, 0.6667, 0.222], ["N", 0.8333, 1.0, 0.222], ["N", 0.6667, 0.1667, 0.222], ["N", 0.8333, 0.5, 0.222], ["N", 0.0, 0.8333, 0.222], ["N", 1.0, 0.3333, 0.222], ["H", 0.3333, 1.0, 0.2425], ["H", 0.1667, 0.1667, 0.2425], ["H", 0.3333, 0.5, 0.2425], ["H", 0.5, 0.8333, 0.2425], ["H", 0.6667, 0.6667, 0.2425], ["H", 0.6667, 0.1667, 0.2425], ["H", 0.8333, 0.5, 0.2425], ["H", 0.0, 0.8333, 0.2425], ["H", 1.0, 0.3333, 0.2425], ["O", 0.8412, 0.039, 0.6401], ["O", 0.3176, 0.345, 0.64], ["O", 0.376, 0.6829, 0.8451], ["O", 0.6529, 0.2586, 0.6607], ["O", 0.157, 0.3546, 0.9643], ["O", 0.3083, 0.4336, 0.8432], ["P", 0.8299, 0.009, 0.6097], ["O", 0.0075, 0.9946, 0.8816], ["O", 0.0933, 0.1966, 0.8452], ["O", 0.0372, 0.005, 0.9663], ["P", 0.319, 0.557, 0.8611], ["O", 0.8048, 0.1524, 0.9636], ["P", 0.2576, 0.2716, 0.8473], ["O", 0.4362, 0.9374, 0.8068], ["O", 0.0245, 0.2368, 0.8933], ["P", 0.8306, 0.4988, 0.61], ["P", 0.6895, 0.417, 0.6617], ["O", 0.1742, 0.3471, 0.6022], ["P", 0.1583, 0.9904, 0.9547], ["Si", 0.7875, 0.6051, 0.8937], ["Si", 0.572, 0.6839, 0.894], ["O", 0.6649, 0.8307, 0.6688], ["O", 0.6526, 0.2781, 0.8857], ["O", 0.7897, 0.5436, 0.7875], ["O", 0.8303, 0.3143, 0.8489], ["O", 0.4921, 0.5977, 0.6375], ["O", 0.5875, 0.4789, 0.7655], ["O", 0.567, 0.4141, 0.6441], ["O", 0.7826, 0.4454, 0.7387], ["P", 0.46, 0.4427, 0.6295], ["O", 0.0265, 0.491, 0.9638], ["O", 0.6752, 0.8487, 0.9671], ["O", 0.4682, 0.0006, 0.6009], ["O", 0.4381, 0.0592, 0.9042], ["O", 0.4899, 0.4512, 0.6], ["O", 0.4641, 0.1344, 0.8366], ["Si", 0.9841, 0.9003, 0.9075], ["O", 0.384, 0.6392, 0.7388], ["P", 0.6162, 0.4237, 0.9442], ["P", 0.559, 0.1918, 0.9105], ["O", 0.5166, 0.2956, 0.9257], ["O", 0.6285, 0.1579, 0.7093], ["O", 0.5238, 0.4673, 0.9594], ["P", 0.6335, 0.4947, 0.7964], ["O", 0.8206, 0.4916, 0.6418], ["O", 0.3106, 0.2443, 0.872], ["O", 0.592, 0.8968, 0.7426], ["O", 0.9373, 0.7405, 0.8993], ["O", 0.4878, 0.1626, 0.7831], ["P", 0.5058, 0.7534, 0.7267], ["P", 0.7226, 0.9404, 0.7617], ["O", 0.8271, 0.0528, 0.8599], ["P", 0.5506, 0.858, 0.6715], ["O", 0.8607, 0.8915, 0.9257], ["Si", 0.931, 0.1959, 0.6542], ["O", 0.7092, 0.3594, 0.6], ["O", 0.5382, 0.0163, 0.9634], ["P", 0.6722, 0.0715, 0.9457], ["O", 0.8007, 0.687, 0.7468], ["P", 0.4297, 0.9772, 0.8381], ["O", 0.7096, 0.4844, 0.6873], ["O", 0.7819, 0.0742, 0.7747], ["P", 0.3761, 0.9965, 0.7831], ["O", 0.6729, 0.6332, 0.8799], ["O", 0.6665, 0.8368, 0.8297], ["P", 0.8058, 0.3689, 0.8734], ["Si", 0.6681, 0.9316, 0.8554], ["Si", 0.9848, 0.1177, 0.8702], ["O", 0.3413, 0.0076, 0.643], ["P", 0.7272, 0.7874, 0.8077], ["O", 0.1344, 0.9745, 0.924], ["O", 0.4081, 0.5675, 0.887], ["O", 0.8262, 0.9191, 0.7422], ["O", 0.239, 0.5259, 0.6436], ["O", 0.5796, 0.0104, 0.6663], ["O", 0.29, 0.6187, 0.9625], ["O", 0.3727, 0.6755, 0.6035], ["O", 0.61, 0.8291, 0.8806], ["O", 0.8139, 0.6232, 0.6013], ["O", 0.7039, 0.8654, 0.6023], ["P", 0.6706, 0.1572, 0.682], ["O", 0.9144, 0.3971, 0.8969], ["O", 0.3402, 0.1368, 0.6007], ["O", 0.1565, 0.8575, 0.9647], ["O", 0.8788, 0.8128, 0.7012], ["O", 0.1474, 0.4734, 0.9231], ["O", 0.0897, 0.2297, 0.6599], ["O", 0.3017, 0.2418, 0.8196], ["O", 0.2699, 0.0232, 0.7996], ["O", 0.9728, 0.5218, 0.6012], ["O", 0.5744, 0.0001, 0.8486], ["O", 0.5563, 0.3681, 0.813], ["O", 0.6749, 0.2024, 0.93], ["O", 0.3047, 0.8845, 0.853], ["P", 0.3378, 0.0042, 0.6137], ["O", 0.4722, 0.8094, 0.6995], ["Si", 0.4084, 0.1846, 0.8105], ["O", 0.2968, 0.1211, 0.9626], ["O", 0.8751, 0.8353, 0.8066], ["O", 0.7243, 0.5212, 0.9227], ["O", 0.6945, 0.3844, 0.9643], ["O", 0.8139, 0.5134, 0.8715], ["P", 0.3769, 0.642, 0.6326], ["P", 0.7498, 0.5315, 0.7552], ["P", 0.7907, 0.7856, 0.7243], ["O", 0.6255, 0.7155, 0.7197], ["O", 0.675, 0.9821, 0.9244], ["O", 0.8001, 0.7019, 0.9628], ["O", 0.6035, 0.6885, 0.9256], ["O", 0.8251, 0.1913, 0.6778], ["O", 0.425, 0.7745, 0.6503], ["P", 0.1555, 0.4852, 0.9541], ["O", 0.6597, 0.8048, 0.7805], ["O", 0.3424, 0.915, 0.7587], ["O", 0.2039, 0.8718, 0.6015], ["O", 0.9662, 0.016, 0.6004], ["Si", 0.7362, 0.7854, 0.9457], ["Si", 0.154, 0.3502, 0.6346], ["Si", 0.0619, 0.396, 0.8959], ["O", 0.6285, 0.6173, 0.8106], ["O", 0.1655, 0.4953, 0.8722], ["O", 0.9853, 0.3274, 0.6342], ["O", 0.8084, 0.1248, 0.5976]]}, "definitions": "The barrier for holes is the channel's valence edge less the insulator's, and that for electrons is the insulator's conduction edge less the channel's. By our own rule, the glass's valence edge passes over one filled level for every 20 anions, which in oxides usually puts it 0.2 to 0.7 eV under the highest, and with nitrogen can put it further. Its conduction edge passes over up to as many empty levels that are spread over fewer than ten atoms.", "run_times": ["r²SCAN and HSE06 on the channel's crystal (4 atoms): 11 s on 16 vCPUs (Intel Xeon).", "melt, quench and vibrations of the glass with PET-MAD, 6 runs (114 atoms): 2,326 to 2,442 s each on 4 vCPUs (AMD EPYC).", "r²SCAN relaxation of the glass in the DFT code, 5 runs (114 atoms): 423 to 877 s each on 16 vCPUs (AMD EPYC, Intel Xeon).", "levels of the glass in the DFT code, once with HSE06 and twice with dielectric-dependent PBE0, 5 runs (114 atoms): 280 to 1,039 s each on 16 vCPUs (AMD EPYC, Intel Xeon).", "r²SCAN relaxation of the glass in the DFT code, with no result: 3,830 s on 16 vCPUs (AMD EPYC).", "melt and quench of the insulator on the channel with PET-MAD, 10 runs (291 atoms): 1,271 to 1,742 s each on 16 vCPUs (AMD EPYC).", "r²SCAN relaxation of the stack in the DFT code, 10 runs (381 atoms): 767 to 1,424 s each on 16 vCPUs (Intel Xeon)."]}